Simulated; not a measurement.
{"reaction": "BCl3 + HF → BFCl2 + HCl", "what": "Exchange of Cl in boron trichloride with HF, in the gas", "about": "Each species is calculated as one uncharged molecule in vacuum, in its lowest form found, whatever its form in a real solid, liquid or vapour. Molecules are chosen to fill series, and some have never been made.", "series": ["Exchange of Cl in MCl3 with HF, in the gas", "Exchange of X in BX3 with HF, in the gas", "Exchange of Cl in BCl3 with a co-reactant, in the gas"], "method": {"program": "The DFT code, in Gaussian basis sets, with all electrons and scalar relativity (X2C).", "structures": "Shapes, conformers and spins were searched with the learned potential OrbMol-v2. The lowest few of each spin were then relaxed in PBE0-D3(BJ), which also gave the harmonic vibrations. That used x2c-TZVPPall on C and H, and the energies' basis on other atoms.", "energies": "Single points on those structures, each with a search for lower electronic states, in x2c-TZVPPall (quadruple zeta from K on) with added diffuse functions, and with no counterpoise correction. Open shells are unrestricted, and so is a singlet where that lowers it. Each species has the spin that is lowest in ωB97M-V, which is the main method. ωB97M(2) is a double hybrid.", "CCSD(T)": "On restricted Hartree–Fock orbitals, in x2c-TZVPPall, plus MP2's change on going to x2c-QZVPPall with added diffuse functions. Hf to Hg instead have cc-pwCVTZ-PP and cc-pwCVQZ-PP, with core potentials. The valence is correlated, with any shells just under it, and the rest is frozen. It isn't extrapolated to a complete basis.", "thermal_terms": "An ideal gas at 1 bar, of rigid rotors with PBE0-D3(BJ)'s unscaled harmonic vibrations. The entropy of modes under about 100 cm⁻¹ is damped by Grimme's formula. Only one conformer counts, so entropies and free energies of floppy molecules are rough. All the methods share these terms, and the spin–orbit shift.", "charges_and_bond_orders": "Intrinsic charges and spin populations come from the DFT code's own form of intrinsic atomic orbitals, and bond orders are Wiberg–Mayer indices in similar orbitals.", "spin_orbit_coupling": "Only degenerate radicals' first-order lowering is counted, from their PBE0 orbitals, or for a free atom from the DFT code's built-in PBE atom."}, "check_against_measurements": "On 30 measured exchange enthalpies (nearly all the mean, per ligand, of replacing all of a centre's halides, methyls or hydrides with HF or water), ωB97M-V is off by a mean of 5 kJ/mol (11%), and passes the marks that were set beforehand. Its changes between like molecules are 19% off, and 58 of the 58 clear ones have the right sign. The other methods' mean errors are PBE0-D3(BJ) 15% on 32, r²SCAN-D4 10% on 32, ωB97M(2) 9.7%, CCSD(T) 7.6%. Cases that the two ωB97M functionals were probably fitted to don't count for those.", "check_of_the_search": "Of 139 random reactions that were searched again, with 2.5 times the effort and other random starts, 0 of 263 species and 2 of 32 saddles came out over 4 kJ/mol lower. The largest fall in a barrier was 41 kJ/mol (13%). The reaction enthalpies moved by a mean of 0.1 kJ/mol (0.04%). That leaves out 1 whose repeat hadn't ended.", "products_less_reactants": {"enthalpy_at_298_K_kJ_per_mol": {"ωB97M-V": -61.4, "PBE0-D3(BJ)": -54.4, "r²SCAN-D4": -61.6, "ωB97M(2)": -59.4, "CCSD(T)": -58.9}, "agreement": "The 5 values agree on its sign. They span 7 kJ/mol, or 12% of ωB97M-V's.", "its_parts_kJ_per_mol": {"ωB97M-V electronic energy": -57.8, "spin–orbit shift": 0.0, "PBE0-D3(BJ) zero-point energy": -2.8, "heating to 298 K": -0.8}, "PBE0-D3(BJ)_entropy_at_298_K_J_per_mol_K": 11, "ωB97M-V_Gibbs_energy_at_1_bar_kJ_per_mol": {"298 K": -65, "500 K": -67, "700 K": -68}, "D3(BJ)_dispersion's_part_of_PBE0's_value_kJ_per_mol": 3.2}, "barrier": {"path": "One step, in the reactant's spin, in which one molecule of the co-reactant binds to the centre, and passes a hydrogen to the leaving ligand's donor atom. No other mechanism was searched, and one may be faster. Any complex of the two reactants isn't calculated here. Where a Lewis acid meets a base such as NH3 or H2O, the barrier from their complex can be higher by 100 kJ/mol or more.", "search": "It's the lowest found in 16 tries with the learned potential OrbMol-v2, refined in PBE0-D3(BJ). It was followed downhill to both sides in PBE0-D3(BJ) too.", "check_against_measurements": "This kind of step is unchecked, as the check had no such case. A check on 9 measured activation energies (of β-hydride elimination from alkyls of B, Al and Ga, and of the decay of SiH4, Si2H6 and GeH4) missed its marks, as only 5 gave a saddle in PBE0. With ωB97M-V added for such saddles, 9 of the same cases give one, and ωB97M-V is off by a mean of 10 kJ/mol (6.3%), and most on Si2H6, whose saddle lies under its products. Its changes between like molecules are 83% off, and too few are clear for a verdict.", "from_the_separate_reactants_to_the_saddle_without_tunnelling": {"enthalpy_at_298_K_kJ_per_mol": {"ωB97M-V": 57.3, "PBE0-D3(BJ)": 54.2, "r²SCAN-D4": 45.8, "ωB97M(2)": 65.4, "CCSD(T)": 69.2}, "agreement": "The 5 values agree on its sign. They span 23 kJ/mol, or 41% of ωB97M-V's.", "its_parts_kJ_per_mol": {"ωB97M-V electronic energy": 66.2, "spin–orbit shift": 0.0, "PBE0-D3(BJ) zero-point energy": -3.4, "heating to 298 K": -5.4}, "PBE0-D3(BJ)_entropy_at_298_K_J_per_mol_K": -135, "ωB97M-V_Gibbs_energy_at_1_bar_kJ_per_mol": {"298 K": 97, "500 K": 125, "700 K": 152}, "D3(BJ)_dispersion's_part_of_PBE0's_value_kJ_per_mol": -4.5}, "saddle_in_PBE0-D3(BJ)": {"imaginary_wavenumber_cm⁻¹": 892, "breaking": [{"bond": "F–H", "length_Å": 1.156, "order": 0.35}, {"bond": "B–Cl", "length_Å": 2.02, "order": 0.67}], "forming": [{"bond": "Cl–H", "length_Å": 1.557, "order": 0.46}, {"bond": "B–F", "length_Å": 1.538, "order": 0.56}], "moving_hydrogen's_intrinsic_charge_e": 0.4, "centre's_intrinsic_charge_e": 0.28, "atoms_Å": "B 0.000 0.000 0.000; Cl 0.940 -1.182 -1.342; Cl 0.661 1.630 0.009; Cl -0.286 -0.838 1.519; F -1.236 -0.083 -0.911; H -0.539 -0.744 -1.553"}}, "rates": {"method": "Transition-state theory for this one path, with no tunnelling or recrossing, for a free precursor molecule in 100 Pa of the co-reactant. It's capped where the step or its reverse would outrun the collisions of hard spheres 5 Å across. Where the two bind by over about 90 kJ/mol, most of the precursor can be held as their complex, and reacts more slowly than this. It's the forward rate alone, in the high-pressure limit, so a small molecule at a reactor's pressure can be far slower, and a surface far faster. The rates aren't checked against measurements, and an error of 10 kJ/mol changes one 8-fold at 300 °C. The methods share their entropies, whose error can be tenfold too, and isn't in the spread.", "200 °C": {"log10_of_the_rate_per_s": {"ωB97M-V": -3.4, "PBE0-D3(BJ)": -3.1, "r²SCAN-D4": -2.1, "ωB97M(2)": -4.3, "CCSD(T)": -4.7}, "spread_across_methods_in_powers_of_ten": 2.6, "in_ωB97M-V": {"set_by": "the saddle", "ΔH_kJ_per_mol": 57, "log10_of_the_prefactor_of_exp(−ΔH/RT)_per_s": 2.9}}, "300 °C": {"log10_of_the_rate_per_s": {"ωB97M-V": -2.2, "PBE0-D3(BJ)": -1.9, "r²SCAN-D4": -1.2, "ωB97M(2)": -3.0, "CCSD(T)": -3.3}, "spread_across_methods_in_powers_of_ten": 2.1, "in_ωB97M-V": {"set_by": "the saddle", "ΔH_kJ_per_mol": 57, "log10_of_the_prefactor_of_exp(−ΔH/RT)_per_s": 2.9}}, "400 °C": {"log10_of_the_rate_per_s": {"ωB97M-V": -1.4, "PBE0-D3(BJ)": -1.2, "r²SCAN-D4": -0.5, "ωB97M(2)": -2.0, "CCSD(T)": -2.3}, "spread_across_methods_in_powers_of_ten": 1.8, "in_ωB97M-V": {"set_by": "the saddle", "ΔH_kJ_per_mol": 57, "log10_of_the_prefactor_of_exp(−ΔH/RT)_per_s": 3.0}}}, "species": [{"species": "BCl3", "name": "boron trichloride", "formula": "BCl3", "spin": "singlet", "starts_relaxed": {"by the learned potential": 16, "by DFT, until clearly higher": 3}, "in_PBE0-D3(BJ)": {"bonds_to_the_centre": [{"ligand": "Cl", "count": 3, "distances_Å": {"B–Cl": 1.737}, "bond_order": 1.21, "relaxed_force_constant_N_per_m": 364, "ligand's_intrinsic_charge_e": -0.05}], "angles_degrees": {"Cl–B–Cl": [120]}, "centre's_charge_e": {"intrinsic": 0.14, "Bader": 2.07}, "dipole_moment_D": 0.0, "highest_filled_level_eV": -9.11, "orbital_gap_eV": 7.33, "zero_point_energy_kJ_per_mol": 20.2, "entropy_at_298_K_J_per_mol_K": 290, "strongest_harmonic_infrared_bands_[cm⁻¹,km/mol]": [[252, 1], [456, 4], [973, 698]], "atoms_Å": "B 0.000 0.000 0.000; Cl 0.455 -1.062 -1.298; Cl -0.005 1.720 -0.246; Cl -0.449 -0.658 1.544"}}, {"species": "HF", "name": "hydrogen fluoride", "formula": "HF", "smiles": "F", "spin": "singlet"}, {"species": "BFCl2", "name": "dichlorofluoroborane", "formula": "BCl2F", "spin": "singlet", "starts_relaxed": {"by the learned potential": 16, "by DFT, until clearly higher": 3}, "in_PBE0-D3(BJ)": {"bonds_to_the_centre": [{"ligand": "F", "count": 1, "distances_Å": {"B–F": 1.31}, "bond_order": 0.99, "relaxed_force_constant_N_per_m": 697, "ligand's_intrinsic_charge_e": -0.33}, {"ligand": "Cl", "count": 2, "distances_Å": {"B–Cl": 1.739}, "bond_order": 1.21, "relaxed_force_constant_N_per_m": 370, "ligand's_intrinsic_charge_e": -0.07}], "angles_degrees": {"Cl–B–Cl": [121], "Cl–B–F": [119]}, "centre's_charge_e": {"intrinsic": 0.47, "Bader": 2.23}, "dipole_moment_D": 0.29, "highest_filled_level_eV": -9.45, "orbital_gap_eV": 8.34, "zero_point_energy_kJ_per_mol": 24.3, "entropy_at_298_K_J_per_mol_K": 287, "strongest_harmonic_infrared_bands_[cm⁻¹,km/mol]": [[364, 6], [525, 18], [564, 4], [1005, 486], [1342, 313]], "atoms_Å": "B 0.000 0.000 0.000; F -1.247 -0.398 -0.054; Cl 0.866 -0.121 1.503; Cl 0.752 0.638 -1.432"}}, {"species": "HCl", "name": "hydrogen chloride", "formula": "HCl", "smiles": "Cl", "spin": "singlet"}], "run_times": ["search over shapes, conformers and spins, with the learned potential OrbMol-v2, 4 runs (2 to 4 atoms): 9 to 15 s each on 4 vCPUs (AMD EPYC).", "PBE0-D3(BJ) relaxations and vibrations, in the DFT code, 4 runs (2 to 4 atoms): 4 to 41 s each on 4 vCPUs (AMD EPYC).", "single points in four functionals, with PBE0's charges and bond orders, in the DFT code, 5 runs (2 to 6 atoms): 8 to 19 s each on 4 vCPUs (AMD EPYC).", "CCSD(T) in a triple-zeta basis, and MP2 in a quadruple-zeta one, in the DFT code, 2 runs (4 to 6 atoms): 7 to 13 s each on 8 vCPUs (AMD EPYC).", "CCSD(T) in a triple-zeta basis, and MP2 in a quadruple-zeta one, in the DFT code, 3 runs (2 to 4 atoms): 3 to 10 s each on 4 vCPUs (AMD EPYC).", "search for the saddle point, with the learned potential OrbMol-v2 (6 atoms): 39 s on 4 vCPUs (AMD EPYC).", "PBE0-D3(BJ) saddle search and vibrations, in the DFT code (6 atoms): 81 s on 4 vCPUs (AMD EPYC)."]}